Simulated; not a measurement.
{"material": "Zn0.67Mg0.33O with Al on 4.17% of the cation sites and compensating vacancies on 2.08% of the cation sites, stress-free", "wanted": "its permittivity, stiffness and piezoelectric constants", "series": ["Zn0.67Mg0.33O with 2 X on cation sites and 1 cation vacancy, in a cell of 48 formula units, stress-free: the element X changes", "Zn0.67Mg0.33O with 2n Al on cation sites and n cation vacancies, in a cell of 48 formula units, stress-free: the number n changes"], "method": "Plane-wave PAW DFT in our DFT code, at 0 K, in a neutral periodic cell of 48 formula units, Zn29Mg16Al2O48, with a smooth cutoff centred at 570 eV (510 in HSE06). Structures were searched with the learned potential PET-MAD, and relaxed on the forces of r²SCAN+rVV10. The cations are in one fixed quasi-random arrangement. Vacancies and guest anions are on the lowest sites that a search of the stress-free phase found. The cell's a and c are relaxed, and it keeps its hexagonal shape. Values in r²SCAN, PBEsol, LDA and HSE06 are each relaxed again in that functional, on its own lattice. Gaps are between the last filled and the first empty level on four k-points that include Γ, after a search for lower electronic states. Optical permittivities and Born charges are by perturbation theory, on k-points that our DFT code refines. The ions' harmonic response, the stiffness and the Berry phases are by finite differences on a shifted 2×2×2 k-mesh, and in HSE06 on those four points.", "definitions": "Permittivities are relative and at fixed strain, stiffnesses are at fixed field, and piezoelectric constants are the proper ones. All are those of one domain, with no part from moving walls, hopping defects or a change of phase. Axis 3 is c, from a cation to the anion that it bonds along c, and the tensors are averaged about it. d33f = e33/C33 and e31f = e31 − e33·C13/C33 are a clamped film's, kt² = e33²/(e33² + ε₀·ε33·C33), and the sound speed is the longitudinal one at open circuit. The effective polar frequency is that at which one vibration with all the Born charges' strength would give the ions' part of the permittivity. The shifts are means along axis 3, for a field or a strain along it, and linearity is tested only there. Coordinations are Hoppe's effective ones.", "known_errors": ["Mean errors of r²SCAN+rVV10 against measurements at room temperature, with marks that were set beforehand: undoped wurtzites' stiffness, 5% on 15 values (mark 10%); undoped wurtzites' piezoelectric constants, 17% on 6 values (mark 20%); undoped wurtzites' static permittivity, 8% on 5 values (mark 15%); d33 in wurtzite alloys other than AlScN, 57% on 4 values (mark 30%), which misses; their gain in d33, 37% on 6 changes with doping (mark 50%); wurtzites' optical permittivity, 12% on 11 values (mark 10%) and 37% on 5 changes with doping (mark 50%), which misses.", "For ZnO and its alloys alone, the sizes were off by these amounts: static permittivity +12 to +18% (2 values); constants e +9 to +43% (3 values); constants d +71 to +122% (2 values); stiffness −19 to +14% (5 values); optical permittivity +13 to +20% (7 values).", "Most alloys' measured values are films' or resonators', and laboratories differ by up to about half, so that error may not all be the method's. Strained films, GaN's piezoelectric constants and hosts other than AlN, GaN and ZnO weren't checked against measurements.", "Against denser k-meshes, in three alloys, the semilocal permittivities, stiffnesses and e33 moved by 0.2% at most, and the shears' e by under 2%.", "In 8 polar cells VASP, along our DFT code's patterns of shifts, differed on average by 12.6% in the ions' part of ε33, 1.2% in e33 and 0.3% in C33.", "In 12 nitride alloys, the standard deviation between two or three quasi-random arrangements was 0 to 8% in e33, 1 to 12% in d33f and 0 to 5% in ε33."], "phases": {"wurtzite": {"static_permittivity_33": {"r²SCAN+rVV10": 8.45, "r²SCAN": 8.52, "PBEsol": 9.2, "LDA": 8.71, "HSE06": 8.28}, "static_permittivity_11": {"r²SCAN+rVV10": 7.23, "r²SCAN": 7.3, "PBEsol": 7.92, "LDA": 7.52, "HSE06": 7.04}, "optical_permittivity_33": {"r²SCAN+rVV10": 3.62, "r²SCAN": 3.59, "PBEsol": 4.04, "LDA": 3.96, "HSE06": 3.31}, "optical_permittivity_11": {"r²SCAN+rVV10": 3.56, "r²SCAN": 3.53, "PBEsol": 3.96, "LDA": 3.88, "HSE06": 3.26}, "e33_C_per_m2": {"r²SCAN+rVV10": 1.49, "r²SCAN": 1.42, "PBEsol": 1.42, "LDA": 1.5, "HSE06": 1.33}, "e31_C_per_m2": {"r²SCAN+rVV10": -0.66, "r²SCAN": -0.63, "PBEsol": -0.63, "LDA": -0.67, "HSE06": -0.59}, "e15_C_per_m2": {"r²SCAN+rVV10": -0.47, "r²SCAN": -0.44, "PBEsol": -0.45, "LDA": -0.48, "HSE06": -0.41}, "d33_pm_per_V": {"r²SCAN+rVV10": 16.5, "r²SCAN": 15.0, "PBEsol": 15.9, "LDA": 16.2, "HSE06": 13.1}, "d31_pm_per_V": {"r²SCAN+rVV10": -7.4, "r²SCAN": -6.7, "PBEsol": -7.2, "LDA": -7.3, "HSE06": -5.8}, "d15_pm_per_V": {"r²SCAN+rVV10": -11.1, "r²SCAN": -10.3, "PBEsol": -11.3, "LDA": -11.6, "HSE06": -8.9}, "d33f_pm_per_V": {"r²SCAN+rVV10": 8.19, "r²SCAN": 7.74, "PBEsol": 8.08, "LDA": 7.93, "HSE06": 7.19}, "e31f_C_per_m2": {"r²SCAN+rVV10": -1.5, "r²SCAN": -1.39, "PBEsol": -1.4, "LDA": -1.51, "HSE06": -1.26}, "thickness_coupling_kt2_percent": {"r²SCAN+rVV10": 14.0, "r²SCAN": 12.7, "PBEsol": 12.3, "LDA": 13.4, "HSE06": 11.5}, "C33_GPa": {"r²SCAN+rVV10": 182, "r²SCAN": 183, "PBEsol": 176, "LDA": 189, "HSE06": 185}, "C11_GPa": {"r²SCAN+rVV10": 201, "r²SCAN": 200, "PBEsol": 190, "LDA": 205, "HSE06": 202}, "C12_GPa": {"r²SCAN+rVV10": 117, "r²SCAN": 113, "PBEsol": 109, "LDA": 121, "HSE06": 108}, "C13_GPa": {"r²SCAN+rVV10": 103, "r²SCAN": 99, "PBEsol": 95, "LDA": 106, "HSE06": 94}, "C44_GPa": {"r²SCAN+rVV10": 42, "r²SCAN": 43, "PBEsol": 40, "LDA": 41, "HSE06": 46}, "sound_speed_along_c_km_per_s": {"r²SCAN+rVV10": 6.77, "r²SCAN": 6.77, "PBEsol": 6.61, "LDA": 6.78, "HSE06": 6.78}, "gap_eV": {"r²SCAN+rVV10": 1.63, "r²SCAN": 1.66, "PBEsol": 1.08, "LDA": 1.21, "HSE06": 2.79}, "lattice_constants_A": {"r²SCAN+rVV10": [3.233, 5.143], "r²SCAN": [3.241, 5.161], "PBEsol": [3.24, 5.165], "LDA": [3.2, 5.103], "HSE06": [3.249, 5.172]}, "what_explains_them_in_r²SCAN+rVV10": {"c_over_a": 1.591, "mean_u": 0.3852, "least_and_most_buckling_of_a_column_A": [0.27, 0.72], "volume_per_cation_site_A3": 23.27, "density_g_per_cm3": 4.618, "by_element": {"Zn": {"coordination": 4.0, "bond_A": 1.969, "bader_charge_e": 1.28, "born_charge_11_33_e": [2.0, 2.05], "shift_against_O_pm_per_MV_per_cm": 0.32, "shift_against_O_pm_per_percent_of_strain": 1.43}, "Mg": {"coordination": 4.0, "bond_A": 1.96, "bader_charge_e": 1.73, "born_charge_11_33_e": [1.89, 1.96], "shift_against_O_pm_per_MV_per_cm": 0.32, "shift_against_O_pm_per_percent_of_strain": 1.41}, "Al": {"coordination": 4.0, "bond_A": 1.784, "bader_charge_e": 2.56, "born_charge_11_33_e": [2.63, 2.64], "shift_against_O_pm_per_MV_per_cm": 0.18, "shift_against_O_pm_per_percent_of_strain": 1.21}, "O": {"coordination": 3.9, "bond_A": 1.953, "bader_charge_e": -1.46, "born_charge_11_33_e": [-1.95, -2.0]}}, "largest_shear_stress_that_the_held_shape_leaves_GPa": 0.3, "vacancies'_and_guest_anions'_sites": [{"what": "cation vacancy", "bonded_sites": ["O", "O", "O", "O"], "nearest_dopant_A": 3.2}], "effective_polar_frequency_11_33_per_cm": [440, 395], "ions'_part_of_the_permittivity_33": {"linear": 4.83, "between fields of ±1 MV/cm": 4.83}, "with_the_ions_clamped": {"e33_C_per_m2": -0.45, "C33_GPa": 294}, "ions'_part_of_e33_C_per_m2": {"linear": 1.94, "between strains of ±0.5%": 1.94}}}}, "changes": {"from": "ZnO with Mg on 33.3% of the cation sites, stress-free", "the wurtzite phase's static permittivity along c": {"r²SCAN+rVV10": 0.23, "r²SCAN": 0.2, "PBEsol": 0.18, "LDA": 0.22, "HSE06": 0.22, "methods_agree_on_the_sign": "yes"}, "the wurtzite phase's e33, in C/m²": {"r²SCAN+rVV10": 0.04, "r²SCAN": 0.03, "PBEsol": 0.04, "LDA": 0.05, "HSE06": 0.02, "methods_agree_on_the_sign": "yes"}, "the wurtzite phase's d33 with its plane clamped, in pm/V": {"r²SCAN+rVV10": 0.84, "r²SCAN": 0.7, "PBEsol": 0.82, "LDA": 0.91, "HSE06": 0.54, "methods_agree_on_the_sign": "yes"}, "the wurtzite phase's thickness coupling kt², in %": {"r²SCAN+rVV10": 1.2, "r²SCAN": 1.0, "PBEsol": 1.1, "LDA": 1.5, "HSE06": 0.6, "methods_agree_on_the_sign": "yes"}, "the wurtzite phase's C33, in GPa": {"r²SCAN+rVV10": -15, "r²SCAN": -14, "PBEsol": -14, "LDA": -17, "HSE06": -13, "methods_agree_on_the_sign": "yes"}}, "r²SCAN+rVV10_structure_of_the_wurtzite_phase": {"cell_A": [[9.698, 0.0, 0.0], [0.0, 11.198, 0.0], [0.0, 0.0, 10.286]], "fractional_positions": {"Zn": "0.9998 0.0003 0.9981; 0.1694 0.2481 0.9984; 0.0006 0.1659 0.2520; 0.0000 0.9972 0.4991; 0.1642 0.2569 0.4975; 0.0004 0.1687 0.7481; 0.1672 0.4164 0.7463; 0.1648 0.9158 0.2534; 0.9994 0.6640 0.7487; 0.1650 0.9151 0.7498; 0.3312 0.1684 0.2548; 0.5012 0.4172 0.2570; 0.5005 0.2512 0.4991; 0.3357 0.4999 0.0013; 0.4991 0.7509 0.0000; 0.5013 0.9188 0.2521; 0.4992 0.7483 0.5003; 0.5002 0.9148 0.7513; 0.8316 0.2468 0.0015; 0.6696 0.1681 0.2540; 0.6669 0.9990 0.5018; 0.8370 0.2551 0.4993; 0.6656 0.1687 0.7508; 0.6609 0.4990 0.0029; 0.8340 0.9153 0.2527; 0.6762 0.4992 0.5001; 0.8364 0.7439 0.4978; 0.6684 0.6659 0.7510; 0.8340 0.9160 0.7501", "Mg": "0.1651 0.4190 0.2492; 0.9989 0.5004 0.9852; 0.1644 0.7504 0.9983; 0.1612 0.7463 0.4974; 0.3320 0.0007 0.0003; 0.4984 0.2519 0.0019; 0.3333 0.9983 0.5009; 0.3332 0.1653 0.7481; 0.5004 0.4172 0.7463; 0.3337 0.6679 0.2500; 0.3294 0.4999 0.4992; 0.3316 0.6663 0.7510; 0.6673 0.0009 0.9990; 0.8376 0.4200 0.2552; 0.8341 0.7508 0.9971; 0.6671 0.6667 0.2501", "Al": "0.9988 0.6669 0.2471; 0.8334 0.4164 0.7550", "O": "0.9995 0.9982 0.1909; 0.1649 0.2505 0.1898; 0.9992 0.1635 0.4440; 0.1807 0.4115 0.4321; 0.9987 0.0014 0.6922; 0.1673 0.2489 0.6919; 0.9991 0.1669 0.9401; 0.1690 0.4158 0.9448; 0.9988 0.5159 0.1855; 0.1541 0.7416 0.1918; 0.9990 0.6833 0.4147; 0.1683 0.9145 0.4434; 0.9876 0.4924 0.7319; 0.1645 0.7475 0.6893; 0.9992 0.6697 0.9429; 0.1671 0.9161 0.9426; 0.3313 0.9986 0.1921; 0.5006 0.2502 0.1933; 0.3346 0.1636 0.4454; 0.5022 0.4203 0.4496; 0.3331 0.9978 0.6923; 0.4994 0.2505 0.6932; 0.3360 0.1653 0.9396; 0.4996 0.4160 0.9373; 0.3355 0.5020 0.1925; 0.5009 0.7508 0.1927; 0.3312 0.6678 0.4406; 0.5000 0.9158 0.4435; 0.3343 0.5016 0.6915; 0.5008 0.7466 0.6938; 0.3314 0.6685 0.9424; 0.4999 0.9180 0.9436; 0.6693 0.9998 0.1905; 0.8361 0.2535 0.1911; 0.6686 0.1653 0.4455; 0.8271 0.4123 0.4387; 0.6674 0.0014 0.6949; 0.8326 0.2647 0.6999; 0.6640 0.1670 0.9430; 0.8269 0.4138 0.9315; 0.6691 0.5005 0.1921; 0.8446 0.7420 0.1904; 0.6657 0.6662 0.4409; 0.8316 0.9147 0.4426; 0.6814 0.4924 0.7011; 0.8336 0.7490 0.6901; 0.6675 0.6666 0.9438; 0.8321 0.9163 0.9425"}}, "run_times": ["one phase's search with PET-MAD, and its r²SCAN+rVV10 relaxations in our DFT code, 2 runs (95 atoms): 287 to 1,015 s each on 8 vCPUs (AMD EPYC, Intel Xeon).", "r²SCAN+rVV10 relaxations and responses to fields and strains, for 1 phase, in our DFT code (95 atoms): 6,076 s on 16 vCPUs (Intel Xeon).", "the phases relaxed again in r²SCAN, in our DFT code, with steps from PET-MAD (95 atoms): 40 s on 8 vCPUs (AMD EPYC).", "r²SCAN relaxations and responses to fields and strains, for 1 phase, in our DFT code (95 atoms): 2,981 s on 16 vCPUs (AMD EPYC).", "the phases relaxed again in PBEsol, in our DFT code, with steps from PET-MAD (95 atoms): 28 s on 8 vCPUs (AMD EPYC).", "PBEsol relaxations and responses to fields and strains, for 1 phase, in our DFT code (95 atoms): 7,370 s on 16 vCPUs (Intel Xeon).", "the phases relaxed again in LDA, in our DFT code, with steps from PET-MAD (95 atoms): 78 s on 8 vCPUs (Intel Xeon).", "LDA relaxations and responses to fields and strains, for 1 phase, in our DFT code (95 atoms): 5,023 s on 16 vCPUs (Intel Xeon).", "HSE06 relaxations and responses to fields and strains, for 1 phase, in our DFT code (95 atoms): 12,012 s on 16 vCPUs (Intel Xeon)."]}